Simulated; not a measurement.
{"property": "adsorption energy", "adsorbate": "AlMeCl2", "adsorbate_name": "dichloro(methyl)aluminium", "adsorbate_formula": "CH3AlCl2", "surface": "bare RuAl(110)", "series": ["Adsorption of the methylaluminium chlorides on bare RuAl(110), changing the number of Cl", "Adsorption of compounds of Al on bare RuAl(110), changing the ligands", "Adsorption of AlMeCl2 on bare silicides and aluminides, changing the compound"], "definition": "The energy of the slab with one adsorbate, less those of the relaxed clean slab and the free adsorbate, so that a negative one means binding. It has no zero-point, thermal or spin–orbit term.", "method": "Plane-wave PAW DFT, with a dipole correction and Gaussian smearing of 0.2 eV, extrapolated to none. r²SCAN+rVV10 relaxed the slabs at a cutoff of 570 eV with a shifted 2×2 mesh, and their energies are single points with a Γ-centred 3×3 mesh. rev-vdW-DF2 and vdW-DF2 each relaxed the lowest structure and its references again, with no search of its own (so a looser form may be lower in it) and with the slab scaled to its own lattice, at 510 eV (570 for vdW-DF2). The free adsorbate is in a box, at Γ with 0.01 eV of smearing. The DFT code's cutoffs are the middle of a smooth edge, and its single points have its search for lower electronic states. The slab's runs have no spin, though r²SCAN+rVV10 would lower the clean one's free energy at this smearing by 0.04 eV by making it magnetic, which is probably an artefact.", "slab": "The slab was cut from the bulk crystal, with 4 atomic layers. The lowest 2 are held at the bulk's places. Its cell has 32 Ru and 32 Al, and one adsorbate on one side, which is 1.00 per nm².", "search": "The learned potential PET-MAD with D3 and another learned potential proposed poses from 240 starts and 48 further moves. DFT took a few steps in 12 trials, and went on to relax 5. The search was for the whole molecule, and didn't look for its reactions, whose products may lie much lower. Starts were put in contact, so a barrier may lie between the gas and a structure here.", "known_errors": "Against 16 measured energies of NH₃ and small organic molecules on Cu, Ag, Au and Pt, r²SCAN+rVV10 failed our check. It missed them by 0.22 eV on average (31% of their mean), always binding too strongly, and changes between like cases by 0.22 eV (42%). The other methods' errors in the energies were 11% in rev-vdW-DF2, 34% in vdW-DF2 and 55% in RPBE (4 cases). None of those adsorbates had Al or Cl. Against the RPA on its own structures, on Cu, Ru, Mo and TiN, r²SCAN+rVV10 bound molecules more strongly by 0.42 eV on average (44%, in 38 cases), and atoms and radicals by 0.45 eV (12%, in 17). rev-vdW-DF2 did so by 21% and 13%. In 70 random cases, two searches that were at least as thorough as this one differed by over 0.05 eV in five (by up to 1.2 eV, or about 50%), and in a sixth only one of them found a minimum with the molecule whole. So a lower structure is missed in a few per cent or more. In 25 cases, 1.3 to 2 times the area moved the energy by 0.02 eV on average (1%), and 0.19 at most. On ten metallic faces two more held layers moved CO's and O's energies by 0.06 eV on average (2%), and by 0.13 at most.", "notes": ["The energies count from a single molecule, but its vapour can be largely dimers or larger clusters, from which it would bind less strongly."], "adsorption_energy_eV": {"r²SCAN+rVV10": -2.4, "rev-vdW-DF2": -2.14, "vdW-DF2": -1.31}, "agreement": "The 3 functionals agree on the sign. They span 1.09 eV, or 45% of r²SCAN+rVV10's value.", "lower_product_from_another_start": {"about": "So in r²SCAN+rVV10 the whole adsorbate is at best metastable. The barrier to this wasn't calculated and may be high, and other products may lie lower.", "binding": "It is split into CH3AlCl (bonded to the surface's Ru) and Cl (bonded to the surface's Al and Ru). Within the adsorbate 1 Al–Cl bond opened.", "energy_from_the_same_zero_eV": {"r²SCAN+rVV10": -2.58, "rev-vdW-DF2": -2.31, "vdW-DF2": -1.27}}, "log10_of_the_desorption_rate_per_s": {"about": "Only an estimate, which takes the binding energy for the barrier. Its prefactor of 1e16 per second is assumed, and could be off by two or three powers of ten. Each 0.1 eV of error in the energy is about another, and r²SCAN+rVV10 mostly binds too strongly, so the true rate is probably higher, and may lie outside the range. A reaction may come first.", "150 °C": {"r²SCAN+rVV10": -13, "range_over_the_functionals": [-13, 0]}, "300 °C": {"r²SCAN+rVV10": -5, "range_over_the_functionals": [-5, 4]}}, "in_r²SCAN+rVV10": {"geometry": {"about": "A bond here is a distance within 0.4 Å of the sum of two covalent radii, or 0.3 Å with H.", "binding": "Its Al is bonded to 1 Al and 2 Ru of the surface; 2 of its Cl are each bonded to 1 Ru of the surface.", "bonds_to_the_surface": {"adsorbate Al (which had bonds to 1 C and 2 Cl) to surface Ru": {"ang": [2.68, 2.69], "bond_index_ICOBI": [0.25, 0.25]}, "adsorbate Cl (which had bonds to 1 Al) to surface Ru": {"ang": [2.55, 2.55], "bond_index_ICOBI": [0.24, 0.24]}, "adsorbate Al (which had bonds to 1 C and 2 Cl) to surface Al": {"ang": [2.73], "bond_index_ICOBI": [0.32]}}, "height_of_its_lowest_Al_over_the_outermost_Al_and_Ru_ang": 2.24, "its_most_changed_bonds_free_and_adsorbed_ang": {"Al–Cl": [[2.087, 2.219], [2.087, 2.219]], "Al–C": [[1.923, 1.953]], "C–H": [[1.09, 1.094], [1.093, 1.095], [1.092, 1.094]]}, "angles_free_and_adsorbed_deg": {"at its bonded Al": [[116.7, 121.2, 122.1], [110.1, 110.1, 111.9]]}, "largest_move_in_the_slab_but_for_H_ang": {"Ru": 0.17}, "shortest_distance_to_its_periodic_images_ang": 5.98}, "parts_of_the_energy_eV": {"straining_the_slab": 0.21, "straining_the_adsorbate": 0.87, "between_its_periodic_images_without_the_slab": -0.01, "joining_the_two_in_those_shapes": -3.47}, "rVV10's_term_within_the_whole_eV": -0.46, "bader_charges_e": {"net_on_the_adsorbate's_atoms": -0.07, "at_its_closest_bonds_before_and_after": {"adsorbate Cl (which had bonds to 1 Al)": [-0.83, -0.75], "surface Ru": [-1.84, -1.82], "adsorbate Al (which had bonds to 1 C and 2 Cl)": [2.39, 2.16], "surface Al": [1.72, 1.83]}}, "dipole_of_the_free_adsorbate_debye": 2.0, "work_function_clean_and_covered_eV": [4.82, 4.95], "d_band_centre_of_the_clean_site_from_the_fermi_level_eV": {"Ru": -0.92}, "other_relaxed_structures": [{"binding": "Its Al is bonded to 1 Al and 2 Ru of the surface; 1 of its Cl is bonded to 1 Ru of the surface.", "closest_bonds": ["adsorbate Al (which had bonds to 1 C and 2 Cl) to surface Ru, 2.54 Å", "adsorbate Al (which had bonds to 1 C and 2 Cl) to surface Ru, 2.60 Å"], "energy_from_the_same_zero_eV": -2.33}, {"binding": "Its Al is bonded to 1 Al and 2 Ru of the surface; 1 of its Cl is bonded to 1 Ru of the surface; its C is bonded to 1 Ru of the surface.", "closest_bonds": ["adsorbate Al (which had bonds to 1 C and 2 Cl) to surface Ru, 2.45 Å", "adsorbate Al (which had bonds to 1 C and 2 Cl) to surface Ru, 2.63 Å"], "energy_from_the_same_zero_eV": -2.27}], "structure": {"about": "In Å, from the slab's nearest atom, with z along the outward normal.", "cell_ang": [[11.907, 0.0, 0.0], [-5.954, 8.42, 0.0], [0.0, 0.0, 27.0]], "adsorbate": ["Al -1.56 0.67 2.09", "C -1.55 2.30 3.17", "H -1.54 2.04 4.23", "H -2.44 2.91 2.98", "H -0.67 2.91 2.97", "Cl -3.40 -0.50 2.48", "Cl 0.28 -0.51 2.48"], "nearest_atoms_of_the_slab": ["Ru 0.00 0.00 0.00", "Ru -3.10 0.01 -0.01", "Al -1.55 2.08 -0.25", "Al -4.52 -2.16 -0.18", "Al 1.43 -2.16 -0.18", "Ru -0.07 4.21 -0.17", "Ru -3.02 4.21 -0.17", "Al -1.56 -2.08 -0.20", "Ru -6.00 -0.03 -0.17", "Ru 2.91 -0.03 -0.17", "Al 1.44 2.11 -0.18", "Al -4.54 2.12 -0.18"]}}, "as_the_other_functionals_relaxed_it": {"rev-vdW-DF2": {"lattice_longer_by_percent": 0.5, "bond_from_its_Al_to_Ru_ang": 2.69}, "vdW-DF2": {"lattice_longer_by_percent": 2.7, "binding": "Its Al is bonded to 2 Ru of the surface; 2 of its Cl are each bonded to 1 Ru of the surface.", "bond_from_its_Al_to_Ru_ang": 2.81}}, "orbital_levels_from_the_vacuum_eV": {"about": "An empty level within 1.2 eV of the vacuum is left out.", "r²SCAN+rVV10": {"free_adsorbate": {"highest_filled": -7.84, "lowest_empty": -1.33}}}, "runs_below": "They are those on the slab with its adsorbate, and any that ran out of memory. The references' had like inputs, and are left out with their warnings. The first steps were stopped after six on purpose, which the DFT code can call a failure.", "run_times": ["relaxations with a learned potential, and not DFT (71 atoms): 39 s on one shared H100.", "search for poses with the learned potential PET-MAD-S 1.6.0 and D3 (71 atoms): 652 s on 16 vCPUs (AMD EPYC).", "r²SCAN+rVV10 first steps from several poses in the DFT code, 4 runs (71 atoms): 279 to 554 s each on 8 vCPUs (AMD EPYC, Intel Xeon).", "r²SCAN+rVV10 relaxation, 3 runs (71 atoms): 58 to 379 s each on 8 vCPUs (AMD EPYC).", "r²SCAN+rVV10 single point, 4 runs (71 atoms): 294 to 450 s each on 8 vCPUs (AMD EPYC, Intel Xeon).", "rev-vdW-DF2 relaxation, 2 runs (71 atoms): 255 to 491 s each on 8 vCPUs (AMD EPYC, Intel Xeon).", "rev-vdW-DF2 single point, 2 runs (71 atoms): 96 to 120 s each on 8 vCPUs (Intel Xeon).", "vdW-DF2 relaxation, 2 runs (71 atoms): 197 to 231 s each on 8 vCPUs (AMD EPYC, Intel Xeon).", "vdW-DF2 single point, 2 runs (71 atoms): 82 to 114 s each on 8 vCPUs (AMD EPYC, Intel Xeon)."]}